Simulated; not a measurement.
{"formula": "MnAu5Zn6", "space_group": "Immm", "property": "plasma frequency and Fermi velocity", "method": {"name": "r²SCAN", "program": "The DFT code and BoltzTraP2 26.3.1", "known_error": "In our tests on 28 metals, its plasma frequencies missed the measured ones by 13% in the median and were mostly too high, most of all in the magnets Fe and FeSn, at 1.7 and 2.6 times the measured."}, "notes": ["BoltzTraP2 interpolated the bands from 4063 irreducible k-points. The sums over the Fermi surface are at 300 K, without spin–orbit coupling. The plasma frequency is Drude's, unscreened. All electrons are taken to have one mean free path λ, which isn't calculated. Correlations that make electrons heavier are left out.", "These are the figures of the magnetic order that is given, and can change much with that order.", "The remaining notes are on the crystal's structure and ground state.", "r²SCAN can give a metal moments that are too large, or that the real one lacks, and can choose the wrong order."], "structure": {"cell": {"a": 4.129, "b": 7.279, "c": 12.378}, "sites": [["Mn", "2a", 0, 0, 0], ["Au", "2d", 0.5, 0, 0.5], ["Au", "4i", 0, 0, 0.3221], ["Au", "4j", 0.5, 0, 0.1519], ["Zn", "4h", 0, 0.2365, 0.5], ["Zn", "8l", 0, 0.2581, 0.1666]], "relaxed_in": "r²SCAN", "starting_structure": "a calculated one from the Alexandria database"}, "values": {"plasma_frequency_eV": 6.49, "rms_fermi_velocity_1e5_m_per_s": 9.56, "resistivity_times_mean_free_path_1e-16_ohm_m2": 12.4, "lowest_plasma_frequency_eV": 6.28, "highest_plasma_frequency_eV": 6.62, "resistivity_times_mean_free_path_along_best_axis_1e-16_ohm_m2": 12.1, "resistivity_times_mean_free_path_along_worst_axis_1e-16_ohm_m2": 12.8, "spin_polarisation_of_current_percent": 50}, "ground_state": {"method": "r²SCAN", "program": "dft", "energy_above_hull_meV_per_atom": 27, "magnetic_order": "ferromagnetic"}, "notes_on_the_results": {"notes": ["The plasma frequency is 6.62 eV along b, 6.56 along a and 6.28 along c, with a root mean square of 6.49.", "The resistivity times λ is 12.1 × 10⁻¹⁶ Ω m² along a, 12.3 along b and 12.8 along c, with a harmonic mean of 12.4.", "The mean plasma frequency is 5.61 eV for the majority spin and 3.26 eV for the minority spin, which add in squares. In these sums the two spins have 0.12 and 0.15 states per eV and atom, with root-mean-square velocities of 12.5 and 6.39 × 10⁵ m/s. With one relaxation time, the current's spin polarisation is 50%, in favour of the majority spin."]}, "run_times": {"this_property": ["r²SCAN single point with band energies, 19 runs (12 atoms, 480 k-points, spin-polarised): from 32 s (bands at 77 k-points) to 56 s (bands at 320 k-points) on 16 vCPUs, summing to 14 min.", "BoltzTraP2, band interpolation and Boltzmann transport, 4 runs (12 atoms): from 20 s (12 bands, 485 irreducible k-points) to 35 s (12 bands, 1,319 irreducible k-points) on 4 vCPUs (Intel Xeon), summing to 1.8 min.", "BoltzTraP2, band interpolation and Boltzmann transport (12 atoms, 12 bands, 4,063 irreducible k-points): 75 s on 32 vCPUs (Intel Xeon).", "Together these used 4.6 vCPU-hours."]}}